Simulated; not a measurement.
{"formula": "Ti2N", "space_group": "P4_2/mnm", "property": "dilute substitutional solute", "of": {"solute": "Mo"}, "method": {"name": "r²SCAN supercell, relaxed in a fixed cell and corrected for its strain", "program": "dft", "known_error": "In pure non-magnetic metals, plain r²SCAN missed 22 measured heats of solution by 0.13 eV on average and up to 0.5, 32 changes of volume by 0.6 Å³ and up to 3.8, with transition metals' the worst, and 18 bindings with a vacancy by 0.07 eV and up to 0.2, and all three heats at saturation were 0.3 to 0.7 eV too high; no compound was checked."}, "notes": ["One atom of Mo took the place of one of Ti or N in a supercell of 72 atoms that repeats every 9.9 Å, and the atoms were relaxed in the fixed cell. Each of two unlike sites was calculated.", "No site between the atoms was calculated. Each relaxation kept its starting symmetry, so a lower form with less would have been missed. Zero-point motion and the entropy of vibrations are left out."], "structure": {"cell": {"a": 4.935, "c": 3.022}, "sites": [["Ti", "4f", 0.2968, 0.2968, 0], ["N", "2a", 0, 0, 0]], "relaxed_in": "r²SCAN", "starting_structure": "a measured one from the Crystallography Open Database"}, "values": {"replaces": "Ti", "heat_of_solution_from_its_element_eV": 0.98, "chemical_potential_of_the_replaced_atom_for_that_heat_from_its_element_eV": -0.37, "heat_of_solution_at_saturation_eV": 1.05, "change_of_volume_Å3_per_solute_atom": -0.5}, "ground_state": {"method": "r²SCAN", "program": "dft", "energy_above_hull_meV_per_atom": 0, "magnetic_order": "none"}, "notes_on_the_results": {"notes": ["Its heat of solution on Ti is 0.98 eV, counted from bcc Mo (space group Im-3m). That is for the growth of the host that favours the solute most, with a chemical potential, counted from the element at 0 K, of −0.37 eV for Ti, in equilibrium with solid Ti₆N₅ from Alexandria. It would be 4.68 eV on N, in the growth that favours each. So those differences aren't site preferences. In a growth in which the host is poorest in Ti, the Mo prefers the site of Ti to that of N by 4.44 eV. In a growth in which the host is poorest in N, the Mo prefers the site of Ti to that of N by 3.34 eV. At saturation the heat on Ti is 1.05 eV, with chemical potentials, counted from the elements at 0 K, of −0.08 eV for Mo and −0.37 eV for Ti, in equilibrium with solid TiMo₄ from OQMD and solid Ti₆N₅ from Alexandria. That heat depends on how stable solid TiMo₄ and solid Ti₆N₅ really are, for which only a predicted structure was used. The higher that is, the less dissolves.", "Relaxing moves the nearest atoms: 3 N by 0.03 Å outwards on average. By the cell's stress and the host's bulk modulus, each atom of Mo would shrink the crystal by 0.5 Å³, or 4% of a mean atom's volume. The Mo has next to no moment."]}, "run_times": {"this_property": ["Choice of a supercell: 2 s on 16 vCPUs (AMD EPYC).", "r²SCAN single point, 3 runs (6 atoms, 2,400 k-points): 6 to 20 s each on 4 vCPUs (AMD EPYC), summing to 46 s.", "r²SCAN single point, 4 runs (72 atoms): from 41 s (16 k-points, spin-polarised) to 3.9 min (200 k-points) on 16 vCPUs (AMD EPYC), summing to 7.3 min.", "r²SCAN relaxation in a fixed cell, 4 runs (72 atoms, 16 k-points): from 41 s (5 steps) to 51 s (4 steps) on 16 vCPUs (AMD EPYC), summing to 3.0 min.", "Together these used 2.8 vCPU-hours.", "Its runs, timed or not, include those on the perfect crystal, but not any shared ones behind its elements' energies and its competing phases."]}}